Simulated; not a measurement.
{"material": "Os on InGaP₂(001)", "family": "semiconductors under one contact", "design": {"semiconductor": "InGaP2", "face": "(001)", "contact": "Os"}, "name": "Os on InGaP₂(001)", "semiconductor": "InGaP2", "semiconductor_face": "(001)", "contact": "Os", "contact_structure": "hcp", "contact_space_group": "P6_3/mmc", "spin": "none, so any magnetic order is left out", "terminating_element": null, "segregated_element": null, "method": "Periodic cells of alternating semiconductor and contact, each with two interfaces and its own orientation of the contact, which takes the strain. The learned potential PET-MAD chose each cell's endings and arrangement. Our DFT code then relaxed all but the semiconductor's middle in r²SCAN (PAW, 480 eV). A barrier joins r²SCAN's Fermi level to the bulk's HSE06 band edges through the electrostatic potential in that middle, with spin–orbit coupling in the valence edge. It and the interface energy are means of the cell's two interfaces. The interface energy is against the bulk semiconductor and the strained contact, whose strain energy is the learned potential's, at the chemical potentials given, which are in the middle of any range that is left free, and against the pure element for any added atoms. That with no reservoir has each cell at the potentials that favour it least, of those that the two crystals allow with the difference between the two mixed elements held as given. A relaxation has settled once its forces are under 0.12 eV/Å and the next step promises under 0.03 eV, or once they are under 0.35 eV/Å and two steps have gained under 0.03 eV.", "check_against_measurements": {"summary": "The calculated electron barriers were compared with 84 published values, for cleanly laid metals and a few silicides on 16 semiconductors, and their difference between two semiconductors under one contact was 0.42 eV off (root mean square), or 0.38 eV without two partly finished cases. Diamond, SiC, GaN and ZnO were then set aside, as their barriers had been 0.6 to 1.2 eV off in separate checks of changing the contact, and on the other eleven it was 0.30 eV off, against 0.58 eV for predicting none, with barriers that were 0.16 eV too low on average, and nearly 0.4 eV on ZnS, ZnTe and CdTe. The difference between two contacts on one III–V crystal was worse than predicting none, and so was that between two nitrides or other such compounds on Si or Ge. On Ge, counting a later comparison, six of the seven contacts that were calculated under 0.35 eV measure 0.49 to 0.60. The ordered alloys, InAs, GaSb, AlSb, AlP, BP, BAs, BeTe, CdSe, the polar faces of CdS, compound contacts on any of these but Si and Ge, hole barriers, interface energies and the effect of changing the face are unchecked.", "properties": {"electron barrier": {"bar": "missed, with an error in a change of 0.42 eV, against a bar of 0.40 and 1.50 for predicting no change, once two partly finished cases are counted", "least_change_taken_as_resolved": "0.45 eV"}}, "failed": {"a barrier's change between two contacts on one III–V crystal": "an error in a change of 0.22 eV, against a bar of 0.40 and 0.17 for predicting no change", "a barrier's change between two nitrides or other such compounds on Si or Ge": "an error in a change of 0.36 eV, against a bar of 0.40 and 0.26 for predicting no change"}}, "notes": ["every interface is clean and at 0 K; the search lets the outer 3 to 4 Å of each crystal mix, which for a reactive metal can take up most or all of the contact, as that may be only 11 Å thick", "the search is short and can miss the lowest arrangement, and the barriers have no image lowering or band bending", "the k-mesh is shifted to leave out the zone's centre, so states at a band's very edge aren't sampled; a negative barrier means that the Fermi level lies in the band, and its size is rough", "VASP supplied the band edges' small steps from the k-mesh to the true extrema, and the spin–orbit shift", "the two mixed elements' chemical potentials differ as the energies of formation of InP and GaP do, or as nearly as the contact allows", "InGaP₂ is an ordered crystal, which stands for the alloy with equal parts"], "caution": "Some of these results are doubtful; see the notes after them.", "electron_barrier_eV": 0.79, "hole_barrier_eV": 0.95, "hse06_band_gap_eV": 1.73, "interface_energy_J_per_m2": 1.54, "interface_energy_with_no_reservoir_J_per_m2": 1.78, "values_are": "means over the cells", "cells_without_a_result": 0, "barrier_standard_error_eV": 0.09, "barrier_standard_error_is": "from these cells' scatter", "chemical_potentials_against_the_elements_eV": {"In": -0.35, "Ga": -0.64, "P": -0.35, "Os": 0.0}, "cells": [{"contact_face": "(10-10)", "contact_strains_percent": [3.4, -1.7], "area_angstrom2": 48.0, "formula": "Ga12In12Os48P29", "electron_barrier_eV": 0.95, "hole_barrier_eV": 0.78, "interface_energy_J_per_m2": 1.33, "rough_electron_barriers_at_the_semiconductors_upper_and_lower_faces_from_the_field_in_its_middle_eV": [1.07, 0.83], "k_mesh": [6, 4, 1], "largest_force_eV_per_angstrom": 0.154, "relaxation_settled": true, "thickest_mixed_layer_angstrom": 0.0, "contact_atoms": 48, "contact_atoms_over_3.6_angstrom_from_the_semiconductors": 32, "structure_from_the_learned_potential": {"lattice_angstrom": [[4.002, 4.002, 0.0], [-8.004, 4.002, 0.0], [-3.418, 1.812, 38.517]], "species": ["Os", "Os", "Os", "Os", "Os", "Os", "Os", "Os", "Os", "Os", "Os", "Os", "Os", "Os", "Os", "Os", "P", "P", "P", "P", "In", "In", "In", "P", "P", "P", "Ga", "Ga", "Ga", "P", "P", "P", "In", "In", "In", "P", "P", "P", "Ga", "Ga", "Ga", "P", "P", "P", "In", "In", "In", "P", "P", "P", "Ga", "Ga", "Ga", "P", "P", "P", "In", "In", "In", "P", "P", "P", "Ga", "Ga", "Ga", "P", "P", "P", "P", "Os", "Os", "Os", "Os", "Os", "Os", "Os", "Os", "Os", "Os", "Os", "Os", "Os", "Os", "Os", "Os", "Os", "Os", "Os", "Os", "Os", "Os", "Os", "Os", "Os", "Os", "Os", "Os", "Os", "Os", "Os", "Os"], "cartesian_positions_angstrom": [[-5.0, 3.008, -15.966], [-3.002, 5.009, -15.966], [0.002, 2.007, -15.926], [2.003, 4.008, -15.926], [-2.492, 2.509, -15.165], [-5.509, 5.509, -15.166], [-3.498, 7.509, -15.155], [-0.501, 4.51, -15.154], [-4.001, 4.008, -13.641], [-2.002, 6.008, -13.624], [-1.004, 1.001, -13.592], [1.004, 3.013, -13.591], [-4.504, 6.486, -12.793], [0.503, 5.534, -12.795], [-6.491, 4.525, -12.764], [-1.51, 3.491, -12.758], [-2.971, 5.013, -11.67], [-5.031, 3.003, -11.671], [-0.402, 0.332, -11.414], [0.406, 3.688, -11.409], [-2.016, 2.102, -10.248], [-5.989, 5.917, -10.25], [-1.998, 6.01, -9.453], [-0.001, 2.005, -8.442], [-4.195, 6.023, -8.3], [-3.806, 1.991, -8.297], [-3.998, 4.008, -6.988], [-0.053, 0.072, -7.05], [0.059, 3.938, -7.049], [-6.033, 3.992, -5.737], [2.005, 4.002, -5.693], [-1.965, 4.012, -5.736], [-2.001, 6.003, -4.164], [2.001, 2.001, -4.164], [-2.001, 2.001, -4.164], [-4.002, 2.001, -2.616], [-4.002, 6.003, -2.616], [0.0, 2.001, -2.616], [-4.002, 4.002, -1.308], [0.0, 0.0, -1.308], [0.0, 4.002, -1.308], [-6.003, 4.002, 0.0], [2.001, 4.002, 0.0], [-2.001, 4.002, 0.0], [-2.001, 6.003, 1.549], [2.001, 2.001, 1.549], [-2.001, 2.001, 1.549], [-4.002, 2.001, 3.098], [-4.002, 6.003, 3.098], [0.0, 2.001, 3.098], [-4.002, 4.002, 4.406], [0.0, 0.0, 4.406], [0.0, 4.002, 4.406], [-5.994, 3.984, 5.688], [1.994, 4.014, 5.702], [-2.003, 4.037, 5.751], [-5.876, 5.992, 7.202], [-2.025, 2.009, 7.262], [-2.117, 6.067, 7.33], [0.069, 1.814, 8.705], [-0.034, 5.883, 8.837], [-4.045, 5.804, 8.898], [-0.006, 3.763, 9.874], [3.777, 3.868, 9.965], [-3.718, 2.354, 11.127], [1.839, 4.437, 11.476], [-1.478, 3.93, 11.74], [-5.022, 5.259, 11.931], [-2.851, 7.405, 11.934], [-1.405, 5.841, 13.069], [-3.429, 3.852, 13.1], [-0.413, 0.813, 13.168], [1.618, 2.812, 13.176], [1.081, 5.337, 13.905], [-0.901, 3.32, 13.904], [-3.894, 6.325, 13.94], [-5.922, 4.327, 13.968], [2.595, 3.818, 15.46], [-4.418, 2.827, 15.481], [-2.405, 4.817, 15.485], [0.578, 1.816, 15.496], [0.101, 4.334, 16.242], [-1.926, 2.309, 16.243], [-4.907, 5.33, 16.282], [-2.922, 7.308, 16.292], [-0.42, 0.82, 17.852], [-3.407, 3.82, 17.844], [1.588, 2.829, 17.849], [-1.408, 5.817, 17.85], [-5.914, 4.322, 18.624], [-0.91, 3.321, 18.621], [-3.913, 6.323, 18.634], [1.089, 5.324, 18.629], [0.587, 1.819, 20.207], [-2.414, 4.818, 20.208], [2.588, 3.82, 20.21], [-4.416, 2.822, 20.209], [-4.909, 5.32, 20.992], [0.084, 4.327, 20.988], [-2.912, 7.316, 20.993], [-1.92, 2.322, 20.988]]}, "structure_relaxed_in_r2scan": {"lattice_angstrom": [[4.002, 4.002, 0.0], [-8.004, 4.002, 0.0], [-3.439, 1.851, 38.537]], "species": ["Os", "Os", "Os", "Os", "Os", "Os", "Os", "Os", "Os", "Os", "Os", "Os", "Os", "Os", "Os", "Os", "P", "P", "P", "P", "In", "In", "In", "P", "P", "P", "Ga", "Ga", "Ga", "P", "P", "P", "In", "In", "In", "P", "P", "P", "Ga", "Ga", "Ga", "P", "P", "P", "In", "In", "In", "P", "P", "P", "Ga", "Ga", "Ga", "P", "P", "P", "In", "In", "In", "P", "P", "P", "Ga", "Ga", "Ga", "P", "P", "P", "P", "Os", "Os", "Os", "Os", "Os", "Os", "Os", "Os", "Os", "Os", "Os", "Os", "Os", "Os", "Os", "Os", "Os", "Os", "Os", "Os", "Os", "Os", "Os", "Os", "Os", "Os", "Os", "Os", "Os", "Os", "Os", "Os"], "cartesian_positions_angstrom": [[-4.988, 3.018, -15.969], [-3.012, 4.998, -15.968], [0.006, 2.005, -15.929], [2.006, 4.007, -15.92], [-2.484, 2.509, -15.176], [-5.512, 5.504, -15.17], [-3.485, 7.502, -15.166], [-0.51, 4.514, -15.169], [-4.0, 4.002, -13.636], [-1.994, 6.011, -13.568], [-0.99, 0.993, -13.609], [0.995, 3.019, -13.609], [-4.515, 6.474, -12.808], [0.518, 5.538, -12.805], [-6.49, 4.546, -12.764], [-1.507, 3.472, -12.766], [-2.978, 4.992, -11.646], [-5.017, 3.024, -11.644], [-0.387, 0.294, -11.415], [0.392, 3.714, -11.412], [-2.009, 2.092, -10.252], [-5.995, 5.916, -10.247], [-2.001, 6.006, -9.42], [-0.0, 2.003, -8.45], [-4.204, 6.028, -8.297], [-3.8, 1.979, -8.299], [-4.002, 4.003, -6.985], [-0.068, 0.076, -7.048], [0.067, 3.93, -7.048], [-6.04, 3.993, -5.737], [2.001, 4.002, -5.682], [-1.964, 4.012, -5.737], [-2.001, 6.003, -4.164], [2.001, 2.001, -4.164], [-2.001, 2.001, -4.164], [-4.002, 2.001, -2.616], [-4.002, 6.003, -2.616], [0.0, 2.001, -2.616], [-4.002, 4.002, -1.308], [0.0, 0.0, -1.308], [0.0, 4.002, -1.308], [-6.003, 4.002, 0.0], [2.001, 4.002, 0.0], [-2.001, 4.002, 0.0], [-2.001, 6.003, 1.549], [2.001, 2.001, 1.549], [-2.001, 2.001, 1.549], [-4.002, 2.001, 3.098], [-4.002, 6.003, 3.098], [0.0, 2.001, 3.098], [-4.002, 4.002, 4.406], [0.0, 0.0, 4.406], [0.0, 4.002, 4.406], [-5.994, 3.975, 5.68], [1.996, 4.006, 5.704], [-1.998, 4.02, 5.744], [-5.851, 5.975, 7.2], [-2.015, 1.994, 7.275], [-2.102, 6.046, 7.317], [0.091, 1.784, 8.705], [-0.029, 5.841, 8.855], [-4.022, 5.722, 8.883], [0.007, 3.723, 9.9], [3.798, 3.787, 9.902], [-3.7, 2.339, 11.144], [1.938, 4.408, 11.392], [-1.502, 3.949, 11.766], [-5.006, 5.346, 11.955], [-2.921, 7.411, 11.967], [-1.412, 5.867, 13.086], [-3.44, 3.866, 13.138], [-0.476, 0.856, 13.194], [1.586, 2.894, 13.188], [1.054, 5.372, 13.955], [-0.924, 3.352, 13.936], [-3.927, 6.357, 13.904], [-5.952, 4.392, 13.935], [2.58, 3.847, 15.488], [-4.452, 2.883, 15.501], [-2.437, 4.864, 15.508], [0.568, 1.851, 15.529], [0.072, 4.382, 16.256], [-1.952, 2.352, 16.258], [-4.928, 5.365, 16.301], [-2.94, 7.35, 16.311], [-0.442, 0.864, 17.87], [-3.429, 3.853, 17.873], [1.557, 2.863, 17.866], [-1.43, 5.849, 17.876], [-5.942, 4.355, 18.636], [-0.932, 3.356, 18.644], [-3.939, 6.362, 18.642], [1.07, 5.357, 18.648], [0.571, 1.857, 20.238], [-2.439, 4.857, 20.23], [2.569, 3.856, 20.24], [-4.437, 2.858, 20.23], [-4.932, 5.35, 21.002], [0.058, 4.364, 20.997], [-2.927, 7.353, 21.003], [-1.939, 2.363, 20.99]]}}, {"contact_face": "(0001)", "contact_strains_percent": [3.4, -0.5], "area_angstrom2": 80.1, "formula": "Ga20In20Os96P47", "electron_barrier_eV": 0.75, "hole_barrier_eV": 0.99, "interface_energy_J_per_m2": 1.53, "rough_electron_barriers_at_the_semiconductors_upper_and_lower_faces_from_the_field_in_its_middle_eV": [0.87, 0.62], "k_mesh": [6, 2, 1], "largest_force_eV_per_angstrom": 0.118, "relaxation_settled": true, "thickest_mixed_layer_angstrom": 0.0, "contact_atoms": 96, "contact_atoms_over_3.6_angstrom_from_the_semiconductors": 72, "structure_from_the_learned_potential": {"lattice_angstrom": [[4.002, 4.002, 0.0], [-12.006, 8.004, 0.0], [-4.588, 4.382, 41.768]], "species": ["Os", "Os", "Os", "Os", "Os", "Os", "Os", "Os", "Os", "Os", "Os", "Os", "Os", "Os", "Os", "Os", "Os", "Os", "Os", "Os", "Os", "Os", "Os", "Os", "P", "P", "P", "P", "P", "P", "In", "In", "In", "In", "In", "P", "P", "P", "P", "P", "Ga", "Ga", "Ga", "Ga", "Ga", "P", "P", "P", "P", "P", "In", "In", "In", "In", "In", "P", "P", "P", "P", "P", "Ga", "Ga", "Ga", "Ga", "Ga", "P", "P", "P", "P", "P", "In", "In", "In", "In", "In", "P", "P", "P", "P", "P", "Ga", "Ga", "Ga", "Ga", "Ga", "P", "P", "P", "P", "P", "In", "In", "In", "In", "In", "P", "P", "P", "P", "P", "Ga", "Ga", "Ga", "Ga", "Ga", "P", "P", "P", "P", "P", "P", "Os", "Os", "Os", "Os", "Os", "Os", "Os", "Os", "Os", "Os", "Os", "Os", "Os", "Os", "Os", "Os", "Os", "Os", "Os", "Os", "Os", "Os", "Os", "Os", "Os", "Os", "Os", "Os", "Os", "Os", "Os", "Os", "Os", "Os", "Os", "Os", "Os", "Os", "Os", "Os", "Os", "Os", "Os", "Os", "Os", "Os", "Os", "Os", "Os", "Os", "Os", "Os", "Os", "Os", "Os", "Os", "Os", "Os", "Os", "Os", "Os", "Os", "Os", "Os", "Os", "Os", "Os", "Os", "Os", "Os", "Os", "Os"], "cartesian_positions_angstrom": [[-4.419, 8.451, -15.542], [-3.786, 5.811, -15.526], [-7.134, 9.119, -15.521], [-7.767, 11.783, -15.512], [-6.452, 6.42, -15.524], [-9.804, 9.759, -15.5], [-3.104, 3.09, -15.494], [1.549, 4.456, -15.482], [-1.102, 5.094, -15.476], [-1.788, 7.781, -15.488], [-0.467, 2.471, -15.46], [-9.104, 7.125, -15.465], [2.716, 3.288, -13.44], [-2.692, 4.636, -13.443], [0.646, 1.275, -13.419], [-0.63, 6.651, -13.416], [-6.057, 7.968, -13.437], [-6.686, 10.686, -13.405], [-5.3, 5.339, -13.403], [-7.971, 6.047, -13.336], [-3.347, 7.306, -13.32], [-2.005, 2.001, -13.305], [-8.728, 8.63, -13.28], [-0.044, 3.968, -13.22], [-4.608, 8.471, -11.696], [-1.692, 7.759, -11.657], [1.666, 4.144, -11.59], [-7.391, 7.565, -11.603], [-10.338, 8.233, -11.562], [-1.673, 3.925, -11.508], [-6.014, 5.921, -10.002], [-5.988, 10.058, -9.992], [1.972, 2.149, -9.88], [-2.002, 2.019, -9.838], [-1.952, 5.922, -9.862], [-7.986, 10.007, -8.386], [-4.018, 6.014, -8.391], [-8.003, 5.995, -8.337], [-0.003, 2.009, -8.289], [0.015, 6.015, -8.277], [-7.992, 7.992, -7.049], [-4.014, 4.038, -7.018], [-4.019, 8.018, -7.039], [0.026, -0.019, -7.024], [0.003, 4.007, -6.98], [-9.985, 8.003, -5.729], [-2.016, 8.004, -5.731], [-6.006, 8.002, -5.726], [2.023, 3.996, -5.72], [-2.012, 4.01, -5.716], [-6.003, 10.005, -4.164], [-2.001, 6.003, -4.164], [-6.003, 6.003, -4.164], [2.001, 2.001, -4.164], [-2.001, 2.001, -4.164], [-8.004, 6.003, -2.616], [0.0, 6.003, -2.616], [-4.002, 6.003, -2.616], [-8.004, 10.005, -2.616], [0.0, 2.001, -2.616], [-8.004, 8.004, -1.308], [-4.002, 4.002, -1.308], [-4.002, 8.004, -1.308], [0.0, 0.0, -1.308], [0.0, 4.002, -1.308], [-10.005, 8.004, 0.0], [-2.001, 8.004, 0.0], [-6.003, 8.004, 0.0], [2.001, 4.002, 0.0], [-2.001, 4.002, 0.0], [-6.003, 10.005, 1.549], [-2.001, 6.003, 1.549], [-6.003, 6.003, 1.549], [2.001, 2.001, 1.549], [-2.001, 2.001, 1.549], [-8.004, 6.003, 3.098], [0.0, 6.003, 3.098], [-4.002, 6.003, 3.098], [-8.004, 10.005, 3.098], [0.0, 2.001, 3.098], [-8.004, 8.004, 4.406], [-4.002, 4.002, 4.406], [-4.002, 8.004, 4.406], [0.0, 0.0, 4.406], [0.0, 4.002, 4.406], [-10.019, 8.012, 5.768], [-2.005, 7.989, 5.65], [-6.002, 8.034, 5.681], [2.005, 3.936, 5.785], [-1.99, 3.983, 5.707], [-5.998, 6.0, 7.136], [-2.067, 6.016, 7.196], [-1.964, 1.985, 7.266], [-6.11, 9.981, 7.304], [-9.905, 9.947, 7.45], [-0.041, 6.279, 8.671], [-7.957, 5.894, 8.684], [-4.061, 6.015, 8.751], [-0.048, 2.22, 8.943], [-7.943, 10.012, 9.042], [-0.259, 4.376, 9.924], [-7.777, 7.848, 9.954], [-3.958, 7.979, 10.042], [-4.096, 4.119, 10.171], [-0.082, 1.294, 11.118], [-2.146, 4.475, 11.429], [-5.861, 7.876, 11.492], [-2.08, 7.801, 11.572], [-9.744, 9.77, 11.645], [-9.306, 7.038, 11.679], [1.309, 4.498, 11.698], [-2.366, 6.089, 13.192], [-5.736, 9.411, 13.285], [-10.412, 8.168, 13.352], [0.941, 2.836, 13.339], [-1.028, 0.835, 13.346], [-7.624, 7.498, 13.328], [-4.367, 4.144, 13.383], [-5.067, 6.804, 13.417], [-8.342, 10.187, 13.428], [-7.034, 4.838, 13.425], [0.282, 5.544, 13.458], [-1.742, 3.473, 13.461], [-4.599, 8.375, 15.474], [-3.879, 5.708, 15.476], [-1.912, 7.694, 15.481], [-9.916, 9.721, 15.496], [-1.277, 5.048, 15.497], [-9.241, 7.05, 15.49], [-7.234, 9.042, 15.491], [-6.589, 6.382, 15.497], [1.422, 4.376, 15.514], [-7.92, 11.734, 15.515], [-0.567, 2.349, 15.518], [-3.259, 3.058, 15.529], [-5.026, 6.827, 17.65], [-2.366, 6.167, 17.658], [-7.035, 4.822, 17.648], [-4.371, 4.172, 17.66], [-1.692, 3.496, 17.668], [0.975, 2.83, 17.661], [-8.363, 10.164, 17.662], [0.295, 5.491, 17.663], [-1.036, 0.826, 17.673], [-10.362, 8.167, 17.648], [-7.7, 7.498, 17.654], [-5.696, 9.502, 17.642], [-3.914, 5.714, 19.811], [-1.247, 5.048, 19.811], [-1.913, 7.714, 19.81], [-3.25, 3.045, 19.805], [-0.575, 2.378, 19.811], [-9.913, 9.713, 19.805], [-7.242, 9.045, 19.806], [1.419, 4.377, 19.815], [-7.91, 11.713, 19.805], [-9.246, 7.043, 19.806], [-6.581, 6.377, 19.801], [-4.58, 8.38, 19.799], [-5.035, 6.835, 21.957], [-2.368, 6.166, 21.963], [-7.035, 4.83, 21.959], [-4.368, 4.164, 21.966], [-1.698, 3.497, 21.955], [0.973, 2.828, 21.959], [-8.362, 10.164, 21.955], [0.301, 5.498, 21.962], [-1.03, 0.828, 21.954], [-10.363, 8.162, 21.952], [-7.699, 7.495, 21.962], [-5.696, 9.497, 21.962], [-3.924, 5.722, 24.107], [-1.255, 5.037, 24.11], [-1.92, 7.712, 24.117], [-3.236, 3.047, 24.105], [-0.582, 2.381, 24.102], [-9.913, 9.702, 24.093], [-7.244, 9.045, 24.111], [1.423, 4.376, 24.112], [-7.903, 11.718, 24.093], [-9.252, 7.04, 24.115], [-6.578, 6.376, 24.113], [-4.579, 8.377, 24.12]]}, "structure_relaxed_in_r2scan": {"lattice_angstrom": [[4.002, 4.002, 0.0], [-12.006, 8.004, 0.0], [-4.572, 4.425, 41.746]], "species": ["Os", "Os", "Os", "Os", "Os", "Os", "Os", "Os", "Os", "Os", "Os", "Os", "Os", "Os", "Os", "Os", "Os", "Os", "Os", "Os", "Os", "Os", "Os", "Os", "P", "P", "P", "P", "P", "P", "In", "In", "In", "In", "In", "P", "P", "P", "P", "P", "Ga", "Ga", "Ga", "Ga", "Ga", "P", "P", "P", "P", "P", "In", "In", "In", "In", "In", "P", "P", "P", "P", "P", "Ga", "Ga", "Ga", "Ga", "Ga", "P", "P", "P", "P", "P", "In", "In", "In", "In", "In", "P", "P", "P", "P", "P", "Ga", "Ga", "Ga", "Ga", "Ga", "P", "P", "P", "P", "P", "In", "In", "In", "In", "In", "P", "P", "P", "P", "P", "Ga", "Ga", "Ga", "Ga", "Ga", "P", "P", "P", "P", "P", "P", "Os", "Os", "Os", "Os", "Os", "Os", "Os", "Os", "Os", "Os", "Os", "Os", "Os", "Os", "Os", "Os", "Os", "Os", "Os", "Os", "Os", "Os", "Os", "Os", "Os", "Os", "Os", "Os", "Os", "Os", "Os", "Os", "Os", "Os", "Os", "Os", "Os", "Os", "Os", "Os", "Os", "Os", "Os", "Os", "Os", "Os", "Os", "Os", "Os", "Os", "Os", "Os", "Os", "Os", "Os", "Os", "Os", "Os", "Os", "Os", "Os", "Os", "Os", "Os", "Os", "Os", "Os", "Os", "Os", "Os", "Os", "Os"], "cartesian_positions_angstrom": [[-4.44, 8.416, -15.558], [-3.807, 5.76, -15.519], [-7.135, 9.105, -15.535], [-7.789, 11.734, -15.523], [-6.472, 6.38, -15.525], [-9.814, 9.742, -15.527], [-3.128, 3.051, -15.526], [1.531, 4.418, -15.516], [-1.124, 5.06, -15.502], [-1.811, 7.755, -15.499], [-0.486, 2.436, -15.5], [-9.139, 7.069, -15.472], [2.68, 3.276, -13.454], [-2.682, 4.58, -13.468], [0.626, 1.257, -13.467], [-0.652, 6.632, -13.454], [-6.049, 7.929, -13.454], [-6.719, 10.674, -13.387], [-5.313, 5.287, -13.402], [-7.982, 6.01, -13.353], [-3.34, 7.263, -13.316], [-2.035, 1.909, -13.397], [-8.708, 8.613, -13.301], [-0.059, 3.946, -13.194], [-4.601, 8.432, -11.71], [-1.674, 7.698, -11.673], [1.648, 4.125, -11.579], [-7.403, 7.527, -11.627], [-10.329, 8.318, -11.608], [-1.658, 4.106, -11.433], [-5.989, 5.868, -10.016], [-5.974, 10.119, -10.034], [1.967, 2.181, -9.83], [-2.014, 2.1, -9.932], [-1.914, 5.988, -9.749], [-7.958, 10.013, -8.4], [-4.025, 6.012, -8.365], [-7.997, 5.996, -8.366], [-0.037, 2.002, -8.31], [0.082, 6.042, -8.247], [-7.983, 7.989, -7.062], [-3.999, 4.043, -6.986], [-4.034, 8.028, -7.042], [0.029, -0.011, -7.03], [0.015, 4.004, -6.997], [-9.979, 8.007, -5.732], [-2.023, 8.007, -5.724], [-6.012, 8.006, -5.718], [2.026, 3.99, -5.715], [-1.989, 4.017, -5.701], [-6.003, 10.005, -4.164], [-2.001, 6.003, -4.164], [-6.003, 6.003, -4.164], [2.001, 2.001, -4.164], [-2.001, 2.001, -4.164], [-8.004, 6.003, -2.616], [0.0, 6.003, -2.616], [-4.002, 6.003, -2.616], [-8.004, 10.005, -2.616], [0.0, 2.001, -2.616], [-8.004, 8.004, -1.308], [-4.002, 4.002, -1.308], [-4.002, 8.004, -1.308], [0.0, 0.0, -1.308], [0.0, 4.002, -1.308], [-10.005, 8.004, 0.0], [-2.001, 8.004, 0.0], [-6.003, 8.004, 0.0], [2.001, 4.002, 0.0], [-2.001, 4.002, 0.0], [-6.003, 10.005, 1.549], [-2.001, 6.003, 1.549], [-6.003, 6.003, 1.549], [2.001, 2.001, 1.549], [-2.001, 2.001, 1.549], [-8.004, 6.003, 3.098], [0.0, 6.003, 3.098], [-4.002, 6.003, 3.098], [-8.004, 10.005, 3.098], [0.0, 2.001, 3.098], [-8.004, 8.004, 4.406], [-4.002, 4.002, 4.406], [-4.002, 8.004, 4.406], [0.0, 0.0, 4.406], [0.0, 4.002, 4.406], [-10.018, 8.021, 5.763], [-2.008, 7.985, 5.649], [-6.001, 8.042, 5.674], [2.006, 3.938, 5.78], [-1.988, 3.992, 5.703], [-5.996, 6.003, 7.122], [-2.061, 6.015, 7.211], [-1.975, 1.988, 7.261], [-6.126, 9.992, 7.305], [-9.893, 9.955, 7.46], [-0.037, 6.275, 8.682], [-7.955, 5.898, 8.667], [-4.075, 5.992, 8.749], [-0.052, 2.207, 8.95], [-7.937, 10.015, 9.069], [-0.264, 4.358, 9.912], [-7.756, 7.835, 9.965], [-3.931, 7.969, 9.99], [-4.091, 4.11, 10.2], [-0.036, 1.283, 11.124], [-2.125, 4.481, 11.417], [-5.825, 7.862, 11.485], [-2.108, 7.804, 11.56], [-9.722, 9.806, 11.632], [-9.262, 7.03, 11.729], [1.276, 4.529, 11.708], [-2.342, 6.094, 13.189], [-5.72, 9.398, 13.291], [-10.407, 8.209, 13.339], [0.942, 2.838, 13.322], [-1.033, 0.847, 13.342], [-7.604, 7.498, 13.348], [-4.386, 4.141, 13.409], [-5.062, 6.808, 13.456], [-8.371, 10.185, 13.449], [-7.005, 4.824, 13.444], [0.29, 5.552, 13.483], [-1.75, 3.495, 13.487], [-4.582, 8.391, 15.489], [-3.885, 5.699, 15.494], [-1.899, 7.709, 15.523], [-9.912, 9.733, 15.51], [-1.259, 5.058, 15.526], [-9.237, 7.054, 15.491], [-7.23, 9.036, 15.482], [-6.598, 6.381, 15.517], [1.423, 4.378, 15.528], [-7.918, 11.73, 15.5], [-0.567, 2.359, 15.518], [-3.27, 3.052, 15.55], [-5.033, 6.835, 17.634], [-2.371, 6.18, 17.635], [-7.034, 4.832, 17.647], [-4.381, 4.179, 17.659], [-1.69, 3.505, 17.664], [0.964, 2.836, 17.64], [-8.365, 10.167, 17.678], [0.302, 5.492, 17.654], [-1.037, 0.837, 17.649], [-10.368, 8.168, 17.62], [-7.71, 7.505, 17.643], [-5.705, 9.52, 17.622], [-3.91, 5.711, 19.802], [-1.246, 5.048, 19.804], [-1.911, 7.704, 19.818], [-3.249, 3.046, 19.783], [-0.575, 2.372, 19.806], [-9.919, 9.71, 19.793], [-7.239, 9.039, 19.786], [1.424, 4.377, 19.822], [-7.909, 11.72, 19.79], [-9.248, 7.043, 19.81], [-6.576, 6.379, 19.788], [-4.584, 8.38, 19.791], [-5.045, 6.85, 21.94], [-2.371, 6.169, 21.947], [-7.044, 4.84, 21.93], [-4.376, 4.173, 21.956], [-1.704, 3.512, 21.951], [0.966, 2.838, 21.947], [-8.373, 10.176, 21.946], [0.294, 5.508, 21.945], [-1.036, 0.834, 21.937], [-10.371, 8.173, 21.927], [-7.709, 7.506, 21.95], [-5.706, 9.506, 21.934], [-3.927, 5.719, 24.09], [-1.243, 5.038, 24.112], [-1.918, 7.718, 24.109], [-3.242, 3.044, 24.078], [-0.582, 2.38, 24.084], [-9.912, 9.708, 24.077], [-7.242, 9.054, 24.091], [1.421, 4.378, 24.114], [-7.908, 11.712, 24.085], [-9.262, 7.043, 24.113], [-6.581, 6.376, 24.088], [-4.578, 8.381, 24.106]]}}, {"contact_face": "(0001)", "contact_strains_percent": [1.3, -2.5], "area_angstrom2": 96.1, "formula": "Ga24In24Os120P55", "electron_barrier_eV": 0.66, "hole_barrier_eV": 1.08, "interface_energy_J_per_m2": 1.74, "k_mesh": [4, 2, 1], "largest_force_eV_per_angstrom": 0.064, "relaxation_settled": true, "thickest_mixed_layer_angstrom": 0.0, "contact_atoms": 120, "contact_atoms_over_3.6_angstrom_from_the_semiconductors": 90, "structure_from_the_learned_potential": {"lattice_angstrom": [[-8.004, 0.0, 0.0], [-4.002, -12.006, 0.0], [2.163, -0.794, 41.799]], "species": ["Os", "Os", "Os", "Os", "Os", "Os", "Os", "Os", "Os", "Os", "Os", "Os", "Os", "Os", "Os", "Os", "Os", "Os", "Os", "Os", "Os", "Os", "Os", "Os", "Os", "Os", "Os", "Os", "Os", "Os", "P", "P", "P", "P", "P", "P", "P", "In", "In", "In", "In", "In", "In", "P", "P", "P", "P", "P", "P", "Ga", "Ga", "Ga", "Ga", "Ga", "Ga", "P", "P", "P", "P", "P", "P", "In", "In", "In", "In", "In", "In", "P", "P", "P", "P", "P", "P", "Ga", "Ga", "Ga", "Ga", "Ga", "Ga", "P", "P", "P", "P", "P", "P", "In", "In", "In", "In", "In", "In", "P", "P", "P", "P", "P", "P", "Ga", "Ga", "Ga", "Ga", "Ga", "Ga", "P", "P", "P", "P", "P", "P", "In", "In", "In", "In", "In", "In", "P", "P", "P", "P", "P", "P", "Ga", "Ga", "Ga", "Ga", "Ga", "Ga", "P", "P", "P", "P", "P", "P", "Os", "Os", "Os", "Os", "Os", "Os", "Os", "Os", "Os", "Os", "Os", "Os", "Os", "Os", "Os", "Os", "Os", "Os", "Os", "Os", "Os", "Os", "Os", "Os", "Os", "Os", "Os", "Os", "Os", "Os", "Os", "Os", "Os", "Os", "Os", "Os", "Os", "Os", "Os", "Os", "Os", "Os", "Os", "Os", "Os", "Os", "Os", "Os", "Os", "Os", "Os", "Os", "Os", "Os", "Os", "Os", "Os", "Os", "Os", "Os", "Os", "Os", "Os", "Os", "Os", "Os", "Os", "Os", "Os", "Os", "Os", "Os", "Os", "Os", "Os", "Os", "Os", "Os", "Os", "Os", "Os", "Os", "Os", "Os", "Os", "Os", "Os", "Os", "Os", "Os"], "cartesian_positions_angstrom": [[-3.828, -5.102, -15.587], [-9.156, -9.873, -15.555], [-3.817, -9.884, -15.544], [-5.174, -2.674, -15.536], [-2.479, -2.671, -15.53], [-3.827, -0.282, -15.531], [-6.507, -5.061, -15.519], [-9.151, -5.066, -15.51], [-6.492, -9.865, -15.513], [-5.155, -7.473, -15.518], [-7.823, -7.47, -15.51], [-2.489, -7.472, -15.507], [-6.501, -0.279, -15.491], [-1.153, -0.282, -15.484], [-7.832, -2.695, -15.43], [-2.537, -4.229, -13.451], [-5.129, -4.238, -13.448], [-3.835, -1.895, -13.417], [-5.163, -9.017, -13.418], [-10.483, -9.068, -13.409], [-3.832, -6.645, -13.404], [-9.16, -11.416, -13.402], [-7.815, -9.028, -13.399], [-6.503, -11.43, -13.388], [-9.14, -6.66, -13.394], [-6.487, -6.668, -13.403], [-6.478, -1.855, -13.352], [-1.182, -1.869, -13.324], [-3.826, -11.403, -13.334], [-7.842, -4.234, -13.156], [-3.845, -0.362, -11.655], [-10.498, -7.513, -11.633], [-6.463, -8.28, -11.569], [-1.229, -0.01, -11.535], [-6.421, 0.008, -11.519], [-1.477, -3.947, -11.456], [-6.214, -4.073, -11.445], [-10.082, -9.796, -10.102], [-6.046, -6.16, -9.997], [-1.898, -1.989, -9.872], [-6.048, -2.057, -9.898], [-5.949, -10.1, -9.826], [-9.943, -5.852, -9.769], [-8.078, -10.021, -8.43], [-3.988, -2.004, -8.392], [-4.05, -5.988, -8.368], [-3.942, -9.945, -8.309], [-7.943, -6.044, -8.274], [-7.967, -1.977, -8.245], [-8.005, -8.059, -7.025], [-7.987, -4.01, -6.988], [-3.998, -7.966, -7.01], [-4.021, -3.992, -7.043], [-8.026, -11.998, -7.07], [0.024, 0.048, -6.995], [-9.999, -8.006, -5.717], [-2.014, -4.008, -5.734], [-6.003, -8.011, -5.72], [-5.99, -4.0, -5.708], [-9.985, -12.004, -5.715], [-6.018, -11.995, -5.746], [-10.005, -10.005, -4.164], [-2.001, -6.003, -4.164], [-6.003, -10.005, -4.164], [-6.003, -6.003, -4.164], [-6.003, -2.001, -4.164], [-2.001, -2.001, -4.164], [-8.004, -10.005, -2.616], [-8.004, -6.003, -2.616], [-4.002, -10.005, -2.616], [-4.002, -6.003, -2.616], [-4.002, -2.001, -2.616], [-8.004, -2.001, -2.616], [-8.004, -8.004, -1.308], [-8.004, -4.002, -1.308], [-4.002, -8.004, -1.308], [-4.002, -4.002, -1.308], [-8.004, -12.006, -1.308], [0.0, 0.0, -1.308], [-10.005, -8.004, 0.0], [-2.001, -4.002, 0.0], [-6.003, -8.004, 0.0], [-6.003, -4.002, 0.0], [-10.005, -12.006, 0.0], [-6.003, -12.006, 0.0], [-10.005, -10.005, 1.549], [-2.001, -6.003, 1.549], [-6.003, -10.005, 1.549], [-6.003, -6.003, 1.549], [-6.003, -2.001, 1.549], [-2.001, -2.001, 1.549], [-8.004, -10.005, 3.098], [-8.004, -6.003, 3.098], [-4.002, -10.005, 3.098], [-4.002, -6.003, 3.098], [-4.002, -2.001, 3.098], [-8.004, -2.001, 3.098], [-8.004, -8.004, 4.406], [-8.004, -4.002, 4.406], [-4.002, -8.004, 4.406], [-4.002, -4.002, 4.406], [-8.004, -12.006, 4.406], [0.0, 0.0, 4.406], [-10.017, -8.024, 5.694], [-2.024, -4.007, 5.702], [-5.988, -8.025, 5.719], [-5.979, -4.013, 5.721], [-10.01, -12.007, 5.732], [-5.996, -11.992, 5.74], [-2.156, -6.026, 7.218], [-1.998, -2.013, 7.248], [-5.948, -2.013, 7.265], [-5.902, -6.028, 7.258], [-10.07, -9.99, 7.272], [-5.937, -9.991, 7.316], [-8.052, -5.871, 8.557], [-8.027, -10.064, 8.766], [-7.981, -1.933, 8.776], [-3.96, -2.125, 8.855], [-3.978, -9.908, 8.977], [-4.008, -6.26, 8.972], [-8.171, -7.91, 9.659], [-7.957, -3.934, 10.005], [-3.857, -0.098, 10.137], [-11.868, -11.976, 10.13], [-3.964, -4.195, 10.125], [-4.158, -8.216, 10.781], [-6.059, -4.387, 11.318], [-1.869, -4.203, 11.406], [-5.865, -11.782, 11.434], [-9.711, -7.55, 11.463], [-5.828, -0.094, 11.49], [-6.834, -7.548, 11.516], [-6.926, -5.806, 13.076], [-9.688, -5.833, 13.073], [-3.016, -8.323, 13.216], [-8.314, -8.337, 13.22], [-5.588, -8.337, 13.237], [-4.34, -1.076, 13.283], [-8.348, -3.44, 13.268], [-4.346, -10.69, 13.286], [-7.026, -1.104, 13.291], [-6.99, -10.69, 13.289], [-9.664, -10.657, 13.298], [-3.015, -3.445, 13.312], [-1.671, -1.088, 13.318], [-4.315, -5.865, 13.327], [-5.669, -3.423, 13.35], [-8.323, -5.093, 15.307], [-5.668, -0.268, 15.39], [-2.978, -5.068, 15.376], [-3.006, -0.261, 15.396], [-5.662, -9.876, 15.386], [-0.328, -0.26, 15.4], [-6.992, -7.461, 15.37], [-5.672, -5.066, 15.385], [-4.314, -7.459, 15.381], [-11.005, -9.863, 15.399], [-9.652, -7.468, 15.38], [-1.66, -2.699, 15.42], [-7.012, -2.66, 15.433], [-8.327, -9.865, 15.43], [-4.324, -2.626, 15.462], [-5.66, -8.273, 17.559], [-8.324, -8.267, 17.565], [-6.993, -10.68, 17.596], [-2.99, -8.271, 17.565], [-9.668, -10.683, 17.59], [-4.331, -1.058, 17.604], [-4.33, -10.675, 17.588], [-6.998, -1.067, 17.593], [-5.664, -3.478, 17.591], [-1.662, -1.076, 17.583], [-8.33, -3.497, 17.587], [-6.998, -5.874, 17.56], [-2.992, -3.484, 17.595], [-9.656, -5.874, 17.559], [-4.325, -5.87, 17.578], [-5.662, -9.862, 19.751], [-8.331, -9.864, 19.749], [-2.993, -0.263, 19.759], [-11.0, -9.864, 19.75], [-5.666, -0.261, 19.763], [-4.33, -2.662, 19.758], [-0.329, -0.262, 19.755], [-7.0, -2.664, 19.752], [-5.664, -5.068, 19.748], [-1.66, -2.665, 19.752], [-8.329, -5.071, 19.75], [-6.994, -7.463, 19.74], [-2.993, -5.07, 19.75], [-9.663, -7.463, 19.741], [-4.328, -7.464, 19.738], [-5.662, -8.271, 21.921], [-8.327, -8.274, 21.913], [-6.996, -10.678, 21.923], [-2.996, -8.275, 21.915], [-9.665, -10.678, 21.924], [-4.33, -1.074, 21.932], [-4.328, -10.68, 21.923], [-6.998, -1.075, 21.932], [-5.664, -3.475, 21.925], [-1.66, -1.072, 21.93], [-8.329, -3.474, 21.927], [-6.994, -5.876, 21.923], [-2.997, -3.473, 21.925], [-9.665, -5.876, 21.92], [-4.332, -5.875, 21.922], [-5.66, -9.86, 24.081], [-8.331, -9.858, 24.082], [-2.999, -0.267, 24.1], [-11.0, -9.863, 24.084], [-5.666, -0.267, 24.105], [-4.342, -2.665, 24.098], [-0.324, -0.262, 24.107], [-6.989, -2.664, 24.1], [-5.667, -5.051, 24.104], [-1.663, -2.664, 24.09], [-8.326, -5.063, 24.088], [-6.998, -7.462, 24.095], [-3.005, -5.062, 24.088], [-9.664, -7.478, 24.072], [-4.33, -7.461, 24.093]]}, "structure_relaxed_in_r2scan": {"lattice_angstrom": [[-8.004, 0.0, 0.0], [-4.002, -12.006, 0.0], [2.165, -0.816, 41.757]], "species": ["Os", "Os", "Os", "Os", "Os", "Os", "Os", "Os", "Os", "Os", "Os", "Os", "Os", "Os", "Os", "Os", "Os", "Os", "Os", "Os", "Os", "Os", "Os", "Os", "Os", "Os", "Os", "Os", "Os", "Os", "P", "P", "P", "P", "P", "P", "P", "In", "In", "In", "In", "In", "In", "P", "P", "P", "P", "P", "P", "Ga", "Ga", "Ga", "Ga", "Ga", "Ga", "P", "P", "P", "P", "P", "P", "In", "In", "In", "In", "In", "In", "P", "P", "P", "P", "P", "P", "Ga", "Ga", "Ga", "Ga", "Ga", "Ga", "P", "P", "P", "P", "P", "P", "In", "In", "In", "In", "In", "In", "P", "P", "P", "P", "P", "P", "Ga", "Ga", "Ga", "Ga", "Ga", "Ga", "P", "P", "P", "P", "P", "P", "In", "In", "In", "In", "In", "In", "P", "P", "P", "P", "P", "P", "Ga", "Ga", "Ga", "Ga", "Ga", "Ga", "P", "P", "P", "P", "P", "P", "Os", "Os", "Os", "Os", "Os", "Os", "Os", "Os", "Os", "Os", "Os", "Os", "Os", "Os", "Os", "Os", "Os", "Os", "Os", "Os", "Os", "Os", "Os", "Os", "Os", "Os", "Os", "Os", "Os", "Os", "Os", "Os", "Os", "Os", "Os", "Os", "Os", "Os", "Os", "Os", "Os", "Os", "Os", "Os", "Os", "Os", "Os", "Os", "Os", "Os", "Os", "Os", "Os", "Os", "Os", "Os", "Os", "Os", "Os", "Os", "Os", "Os", "Os", "Os", "Os", "Os", "Os", "Os", "Os", "Os", "Os", "Os", "Os", "Os", "Os", "Os", "Os", "Os", "Os", "Os", "Os", "Os", "Os", "Os", "Os", "Os", "Os", "Os", "Os", "Os"], "cartesian_positions_angstrom": [[-3.835, -5.069, -15.563], [-9.166, -9.849, -15.517], [-3.827, -9.863, -15.506], [-5.182, -2.649, -15.516], [-2.488, -2.645, -15.526], [-3.834, -0.27, -15.52], [-6.507, -5.047, -15.512], [-9.161, -5.049, -15.505], [-6.505, -9.847, -15.505], [-5.166, -7.452, -15.51], [-7.827, -7.43, -15.488], [-2.494, -7.454, -15.492], [-6.504, -0.269, -15.484], [-1.159, -0.266, -15.482], [-7.837, -2.652, -15.432], [-2.54, -4.199, -13.451], [-5.148, -4.217, -13.444], [-3.84, -1.861, -13.424], [-5.184, -8.99, -13.425], [-10.496, -9.017, -13.383], [-3.829, -6.618, -13.4], [-9.166, -11.403, -13.372], [-7.822, -8.985, -13.402], [-6.513, -11.417, -13.376], [-9.164, -6.641, -13.382], [-6.491, -6.643, -13.388], [-6.488, -1.82, -13.343], [-1.191, -1.823, -13.347], [-3.838, -11.392, -13.293], [-7.863, -4.201, -13.151], [-3.847, -0.38, -11.654], [-10.522, -7.452, -11.619], [-6.472, -8.319, -11.552], [-1.25, -0.005, -11.524], [-6.441, 0.006, -11.515], [-1.499, -4.062, -11.404], [-6.234, -4.114, -11.422], [-10.053, -9.759, -10.174], [-6.037, -6.202, -10.013], [-1.88, -2.051, -9.916], [-6.042, -2.081, -9.913], [-5.93, -10.111, -9.784], [-9.934, -5.908, -9.691], [-8.08, -10.024, -8.446], [-3.972, -2.019, -8.418], [-4.064, -6.0, -8.352], [-3.892, -9.954, -8.333], [-7.906, -6.06, -8.257], [-7.964, -1.98, -8.264], [-7.996, -8.072, -7.019], [-7.98, -4.011, -6.995], [-3.992, -7.977, -7.015], [-4.026, -3.99, -7.05], [-8.028, -12.016, -7.094], [0.03, 0.037, -7.006], [-9.996, -8.007, -5.71], [-2.013, -4.009, -5.733], [-5.995, -8.02, -5.712], [-5.989, -3.996, -5.699], [-9.981, -12.006, -5.713], [-6.018, -11.992, -5.75], [-10.005, -10.005, -4.164], [-2.001, -6.003, -4.164], [-6.003, -10.005, -4.164], [-6.003, -6.003, -4.164], [-6.003, -2.001, -4.164], [-2.001, -2.001, -4.164], [-8.004, -10.005, -2.616], [-8.004, -6.003, -2.616], [-4.002, -10.005, -2.616], [-4.002, -6.003, -2.616], [-4.002, -2.001, -2.616], [-8.004, -2.001, -2.616], [-8.004, -8.004, -1.308], [-8.004, -4.002, -1.308], [-4.002, -8.004, -1.308], [-4.002, -4.002, -1.308], [-8.004, -12.006, -1.308], [0.0, 0.0, -1.308], [-10.005, -8.004, 0.0], [-2.001, -4.002, 0.0], [-6.003, -8.004, 0.0], [-6.003, -4.002, 0.0], [-10.005, -12.006, 0.0], [-6.003, -12.006, 0.0], [-10.005, -10.005, 1.549], [-2.001, -6.003, 1.549], [-6.003, -10.005, 1.549], [-6.003, -6.003, 1.549], [-6.003, -2.001, 1.549], [-2.001, -2.001, 1.549], [-8.004, -10.005, 3.098], [-8.004, -6.003, 3.098], [-4.002, -10.005, 3.098], [-4.002, -6.003, 3.098], [-4.002, -2.001, 3.098], [-8.004, -2.001, 3.098], [-8.004, -8.004, 4.406], [-8.004, -4.002, 4.406], [-4.002, -8.004, 4.406], [-4.002, -4.002, 4.406], [-8.004, -12.006, 4.406], [0.0, 0.0, 4.406], [-10.011, -8.023, 5.684], [-2.024, -4.005, 5.698], [-5.989, -8.021, 5.72], [-5.975, -4.01, 5.72], [-10.011, -12.006, 5.732], [-5.994, -11.998, 5.746], [-2.153, -6.031, 7.215], [-1.974, -2.024, 7.268], [-5.933, -2.012, 7.278], [-5.88, -6.024, 7.273], [-10.057, -9.985, 7.273], [-5.95, -9.993, 7.325], [-8.043, -5.863, 8.55], [-8.032, -10.047, 8.783], [-7.954, -1.98, 8.807], [-3.941, -2.11, 8.869], [-3.973, -9.925, 8.972], [-3.984, -6.278, 8.979], [-8.196, -7.887, 9.662], [-7.892, -3.991, 10.041], [-3.866, -0.075, 10.151], [-11.867, -11.998, 10.105], [-3.9, -4.202, 10.103], [-4.154, -8.296, 10.833], [-5.952, -4.461, 11.356], [-1.833, -4.201, 11.432], [-5.85, -11.792, 11.435], [-9.713, -7.541, 11.503], [-5.846, -0.082, 11.478], [-6.886, -7.56, 11.553], [-6.948, -5.813, 13.107], [-9.709, -5.82, 13.107], [-3.026, -8.316, 13.249], [-8.328, -8.317, 13.23], [-5.595, -8.317, 13.245], [-4.364, -1.057, 13.298], [-8.367, -3.439, 13.303], [-4.36, -10.688, 13.312], [-7.019, -1.086, 13.318], [-6.991, -10.695, 13.312], [-9.677, -10.682, 13.318], [-3.011, -3.431, 13.334], [-1.684, -1.07, 13.34], [-4.337, -5.826, 13.297], [-5.682, -3.428, 13.371], [-8.335, -5.085, 15.328], [-5.677, -0.236, 15.41], [-2.999, -5.057, 15.384], [-3.017, -0.241, 15.412], [-5.674, -9.858, 15.392], [-0.34, -0.247, 15.412], [-7.006, -7.446, 15.396], [-5.676, -5.05, 15.407], [-4.334, -7.428, 15.361], [-11.014, -9.848, 15.409], [-9.663, -7.446, 15.413], [-1.673, -2.67, 15.434], [-7.02, -2.639, 15.446], [-8.335, -9.84, 15.434], [-4.339, -2.616, 15.453], [-5.664, -8.262, 17.548], [-8.334, -8.253, 17.561], [-7.001, -10.67, 17.582], [-3.003, -8.259, 17.552], [-9.675, -10.67, 17.574], [-4.339, -1.055, 17.578], [-4.338, -10.667, 17.572], [-7.007, -1.055, 17.569], [-5.67, -3.47, 17.568], [-1.674, -1.062, 17.563], [-8.336, -3.486, 17.572], [-7.004, -5.865, 17.566], [-3.004, -3.475, 17.57], [-9.67, -5.862, 17.564], [-4.331, -5.863, 17.585], [-5.67, -9.844, 19.748], [-8.338, -9.843, 19.743], [-3.004, -0.242, 19.766], [-11.007, -9.844, 19.748], [-5.674, -0.24, 19.773], [-4.338, -2.638, 19.751], [-0.339, -0.243, 19.764], [-7.006, -2.638, 19.746], [-5.671, -5.046, 19.758], [-1.669, -2.64, 19.751], [-8.339, -5.047, 19.745], [-7.002, -7.449, 19.746], [-3.002, -5.048, 19.753], [-9.672, -7.446, 19.746], [-4.337, -7.446, 19.729], [-5.668, -8.275, 21.911], [-8.335, -8.27, 21.896], [-7.002, -10.674, 21.913], [-3.001, -8.271, 21.905], [-9.671, -10.675, 21.912], [-4.337, -1.073, 21.912], [-4.337, -10.674, 21.914], [-7.004, -1.073, 21.905], [-5.672, -3.474, 21.914], [-1.668, -1.071, 21.903], [-8.336, -3.474, 21.916], [-7.001, -5.877, 21.899], [-3.003, -3.474, 21.917], [-9.673, -5.879, 21.9], [-4.337, -5.876, 21.907], [-5.671, -9.852, 24.087], [-8.339, -9.852, 24.09], [-3.005, -0.253, 24.1], [-11.003, -9.856, 24.082], [-5.672, -0.255, 24.109], [-4.347, -2.654, 24.074], [-0.332, -0.257, 24.102], [-6.998, -2.653, 24.078], [-5.672, -5.046, 24.107], [-1.671, -2.654, 24.076], [-8.335, -5.056, 24.086], [-7.001, -7.456, 24.1], [-3.009, -5.056, 24.092], [-9.669, -7.466, 24.095], [-4.339, -7.454, 24.085]]}}], "notes_on_the_results": {"notes": ["in cells 1, 2 and 3 the two interfaces together are rich in the semiconductor's anions, as the search could choose among a face's endings and add atoms; a real contact with fewer to draw on could have another barrier", "the search could add or remove atoms at the chemical potentials given, as if from a reservoir, and the interface energy includes what that gained; had the two crystals been their only source, with pure elements left over or the alloy's proportions shifted, the same cells would give 1.78 J/m², or less if those elements reacted in turn", "along (001) this ordered alloy is a stack of pure planes, and the search tried only three of each face's four endings, so which parent compound's layer meets the contact, and a surplus of up to a plane, may come from that limit or from only a slight preference"]}, "run_times": ["structure search with the learned potential PET-MAD, 5 runs (101 to 223 atoms): 483 to 909 s each on 16 vCPUs (AMD EPYC, Intel Xeon).", "r²SCAN relaxation in our DFT code, 2 runs (101 to 183 atoms): 386 to 425 s each on 16 vCPUs (Intel Xeon).", "r²SCAN single point in our DFT code (101 atoms): 849 s on 16 vCPUs (Intel Xeon).", "r²SCAN single point in our DFT code, 2 runs (183 to 223 atoms): 202 to 326 s each on 60 vCPUs (AMD EPYC).", "r²SCAN relaxation in our DFT code (223 atoms): 808 s on 60 vCPUs (AMD EPYC)."]}